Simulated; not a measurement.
{"material": "amorphous Y₀.₆Ca₀.₄O₁.₃ on GaN", "family": "amorphous insulators on GaN and silicon carbide", "design": {"channel": "GaN", "host": "Y", "guest": "Ca", "share": 0.4, "nitrogen": 0}, "what": "one periodic stack of amorphous Y₀.₆Ca₀.₄O₁.₃ and GaN(0001), with two interfaces", "formula": "Ca19Ga120Y28H18N120O70", "method": "Quenched from the melt with the learned potential PET-MAD, and partly relaxed in r²SCAN with the channel's inner planes held. The barriers use this stack's line-up, HSE06 edges for the channel, and dielectric-dependent PBE0 edges for the vibrating glass. The channel is two mirrored halves, whose backs are capped with hydrogen and face each other across a gap.", "check_against_measurements": {"summary": "Barriers for holes were compared with 18 photoemission values from three groups, mostly of simple oxides on GaN. A change of insulator within one group's values was 0.63 eV off, against 1.03 eV for predicting no change, but among the metal oxides alone it was hardly better than predicting no change. Barriers for electrons failed the same check (1.6 eV off, no better than no change), and oxynitrides, the interface's own dipole and the other properties are unchecked.", "properties": {"barrier for holes": {"bar": "missed, with an error in a change of 0.63 eV, where 0.5 was allowed and predicting no change gives 1.03", "least_change_taken_as_resolved": "0.65 eV"}}, "failed": {"barrier for electrons": "an error in a change of 1.63 eV, against a bar of 0.50 and 1.60 for predicting no change"}}, "known_limit": "Against 12 measured cases on GaN and SiC, ten of this method's conduction edges were within about 0.8 eV, as often high as low. MgO's was about 3 eV too low, and that of an oxide of Al and Ti 1.5 eV too high. So a change in the barrier for electrons between insulators was no better than predicting none.", "caveats": ["By our own rule, a cell is partly crystallised if its cations' strongest Bragg peak is over half a perfect crystal's. Glassy ones have 0.15 to 0.4 of it, and some lie between.", "The hybrid's gaps of these glasses can miss those of real films by about 2 eV either way. Silica's is 9.9 eV against a measured 8.9 (Afanas'ev and Stesmans, 2000), and MgO's barriers on GaN are 2.3 eV for holes and 0.1 for electrons, against a measured 1.2 and 2.8 (Supardan and colleagues, 2019)."], "quench_ps": 13.8, "partly_crystallised": false, "strongest_bragg_peak_of_the_cations": 0.236, "barriers_ev": {"electrons": 0.912, "holes": 1.29}, "r2scan_gap_at_one_k_point_ev": 2.309, "largest_force_left_ev_angstrom": 0.036, "structure_from_learned_potential": {"lattice_angstrom": [[9.567, 5.524, 0.0], [-9.567, 5.524, 0.0], [0.0, 0.0, 48.743]], "sites_fractional": [["Ga", 0.0064, 0.5029, 0.5728], ["Ga", 0.1582, 0.8291, 0.5772], ["Ga", 0.9987, 0.0035, 0.5762], ["Ga", 0.1721, 0.3329, 0.5761], ["Ga", 0.3351, 0.6693, 0.5773], ["Ga", 0.3384, 0.1694, 0.5779], ["Ga", 0.4981, 0.5035, 0.5764], ["Ga", 0.6684, 0.8386, 0.5768], ["Ga", 0.4977, 0.9995, 0.5768], ["Ga", 0.6726, 0.3487, 0.5776], ["Ga", 0.8315, 0.6704, 0.5663], ["Ga", 0.835, 0.1703, 0.577], ["N", 0.1714, 0.6723, 0.5621], ["N", 0.3285, 0.9978, 0.564], ["N", 0.1706, 0.1659, 0.5627], ["N", 0.3332, 0.5033, 0.5626], ["N", 0.5012, 0.8359, 0.5628], ["N", 0.5026, 0.3379, 0.5633], ["N", 0.6643, 0.6696, 0.5618], ["N", 0.8331, 0.0044, 0.5626], ["N", 0.6666, 0.174, 0.5649], ["N", 0.8372, 0.5049, 0.5612], ["N", 0.9998, 0.837, 0.5618], ["N", 0.0027, 0.3324, 0.5623], ["Ga", 0.1687, 0.6685, 0.5224], ["Ga", 0.3329, 0.0001, 0.5234], ["Ga", 0.168, 0.167, 0.5229], ["Ga", 0.3327, 0.5005, 0.5228], ["Ga", 0.4997, 0.8336, 0.523], ["Ga", 0.4999, 0.3335, 0.5231], ["Ga", 0.6633, 0.667, 0.5214], ["Ga", 0.8332, 0.0006, 0.5228], ["Ga", 0.6666, 0.1674, 0.5236], ["Ga", 0.8331, 0.4979, 0.521], ["Ga", 0.0031, 0.8366, 0.5214], ["Ga", 0.0005, 0.3318, 0.5224], ["N", 0.0, 0.5, 0.5092], ["N", 0.1667, 0.8333, 0.5092], ["N", 0.0, 0.0, 0.5092], ["N", 0.1667, 0.3333, 0.5092], ["N", 0.3333, 0.6667, 0.5092], ["N", 0.3333, 0.1667, 0.5092], ["N", 0.5, 0.5, 0.5092], ["N", 0.6667, 0.8333, 0.5092], ["N", 0.5, 0.0, 0.5092], ["N", 0.6667, 0.3333, 0.5092], ["N", 0.8333, 0.6667, 0.5092], ["N", 0.8333, 0.1667, 0.5092], ["Ga", 0.0, 0.5, 0.4691], ["Ga", 0.1667, 0.8333, 0.4691], ["Ga", 0.0, 0.0, 0.4691], ["Ga", 0.1667, 0.3333, 0.4691], ["Ga", 0.3333, 0.6667, 0.4691], ["Ga", 0.3333, 0.1667, 0.4691], ["Ga", 0.5, 0.5, 0.4691], ["Ga", 0.6667, 0.8333, 0.4691], ["Ga", 0.5, 0.0, 0.4691], ["Ga", 0.6667, 0.3333, 0.4691], ["Ga", 0.8333, 0.6667, 0.4691], ["Ga", 0.8333, 0.1667, 0.4691], ["N", 0.1667, 0.6667, 0.4559], ["N", 0.3333, 1.0, 0.4559], ["N", 0.1667, 0.1667, 0.4559], ["N", 0.3333, 0.5, 0.4559], ["N", 0.5, 0.8333, 0.4559], ["N", 0.5, 0.3333, 0.4559], ["N", 0.6667, 0.6667, 0.4559], ["N", 0.8333, 1.0, 0.4559], ["N", 0.6667, 0.1667, 0.4559], ["N", 0.8333, 0.5, 0.4559], ["N", 0.0, 0.8333, 0.4559], ["N", 1.0, 0.3333, 0.4559], ["Ga", 0.1667, 0.6667, 0.4158], ["Ga", 0.3333, 1.0, 0.4158], ["Ga", 0.1667, 0.1667, 0.4158], ["Ga", 0.3333, 0.5, 0.4158], ["Ga", 0.5, 0.8333, 0.4158], ["Ga", 0.5, 0.3333, 0.4158], ["Ga", 0.6667, 0.6667, 0.4158], ["Ga", 0.8333, 1.0, 0.4158], ["Ga", 0.6667, 0.1667, 0.4158], ["Ga", 0.8333, 0.5, 0.4158], ["Ga", 0.0, 0.8333, 0.4158], ["Ga", 1.0, 0.3333, 0.4158], ["N", 0.0, 0.5, 0.4026], ["N", 0.1667, 0.8333, 0.4026], ["N", 0.0, 0.0, 0.4026], ["N", 0.1667, 0.3333, 0.4026], ["N", 0.3333, 0.6667, 0.4026], ["N", 0.3333, 0.1667, 0.4026], ["N", 0.5, 0.5, 0.4026], ["N", 0.6667, 0.8333, 0.4026], ["N", 0.5, 0.0, 0.4026], ["N", 0.6667, 0.3333, 0.4026], ["N", 0.8333, 0.6667, 0.4026], ["N", 0.8333, 0.1667, 0.4026], ["Ga", 0.0, 0.5, 0.3625], ["Ga", 0.1667, 0.8333, 0.3625], ["Ga", 0.0, 0.0, 0.3625], ["Ga", 0.1667, 0.3333, 0.3625], ["Ga", 0.3333, 0.6667, 0.3625], ["Ga", 0.3333, 0.1667, 0.3625], ["Ga", 0.5, 0.5, 0.3625], ["Ga", 0.6667, 0.8333, 0.3625], ["Ga", 0.5, 0.0, 0.3625], ["Ga", 0.6667, 0.3333, 0.3625], ["Ga", 0.8333, 0.6667, 0.3625], ["Ga", 0.8333, 0.1667, 0.3625], ["N", 0.1667, 0.6667, 0.3494], ["N", 0.3333, 1.0, 0.3494], ["N", 0.1667, 0.1667, 0.3494], ["N", 0.3333, 0.5, 0.3494], ["N", 0.5, 0.8333, 0.3494], ["N", 0.5, 0.3333, 0.3494], ["N", 0.6667, 0.6667, 0.3494], ["N", 0.8333, 1.0, 0.3494], ["N", 0.6667, 0.1667, 0.3494], ["N", 0.8333, 0.5, 0.3494], ["N", 0.0, 0.8333, 0.3494], ["N", 1.0, 0.3333, 0.3494], ["H", 0.3333, 1.0, 0.3284], ["H", 0.1667, 0.1667, 0.3284], ["H", 0.3333, 0.5, 0.3284], ["H", 0.5, 0.8333, 0.3284], ["H", 0.6667, 0.6667, 0.3284], ["H", 0.6667, 0.1667, 0.3284], ["H", 0.8333, 0.5, 0.3284], ["H", 0.0, 0.8333, 0.3284], ["H", 1.0, 0.3333, 0.3284], ["Ga", 0.9968, 0.4974, 0.0003], ["Ga", 0.1647, 0.8376, 0.9997], ["Ga", 0.976, 0.9855, 0.0], ["Ga", 0.1631, 0.3224, 0.0008], ["Ga", 0.3197, 0.6583, 0.9989], ["Ga", 0.326, 0.1624, 0.9993], ["Ga", 0.4946, 0.5033, 0.9971], ["Ga", 0.6628, 0.8311, 0.007], ["Ga", 0.5004, 0.992, 0.9995], ["Ga", 0.6465, 0.3209, 0.002], ["Ga", 0.8318, 0.6529, 0.9978], ["Ga", 0.8288, 0.1751, 0.9995], ["N", 0.1592, 0.668, 0.0134], ["N", 0.3359, 0.9999, 0.0125], ["N", 0.1532, 0.1502, 0.013], ["N", 0.3273, 0.4955, 0.0126], ["N", 0.4913, 0.8226, 0.0135], ["N", 0.4867, 0.3348, 0.0133], ["N", 0.6672, 0.6641, 0.0117], ["N", 0.823, 0.0043, 0.0142], ["N", 0.6591, 0.1609, 0.0141], ["N", 0.8231, 0.4863, 0.0133], ["N", 0.9904, 0.8253, 0.0127], ["N", 0.0009, 0.3325, 0.0134], ["Ga", 0.1657, 0.667, 0.0531], ["Ga", 0.3339, 0.0004, 0.0528], ["Ga", 0.1655, 0.1644, 0.0531], ["Ga", 0.3331, 0.4997, 0.0527], ["Ga", 0.497, 0.8322, 0.054], ["Ga", 0.4977, 0.3337, 0.0532], ["Ga", 0.6669, 0.6638, 0.0533], ["Ga", 0.8342, 0.0026, 0.0543], ["Ga", 0.6661, 0.1658, 0.0536], ["Ga", 0.8325, 0.4984, 0.0531], ["Ga", 0.9989, 0.832, 0.0528], ["Ga", 0.0005, 0.3336, 0.0533], ["N", 0.0, 0.5, 0.0664], ["N", 0.1667, 0.8333, 0.0664], ["N", 0.0, 0.0, 0.0664], ["N", 0.1667, 0.3333, 0.0664], ["N", 0.3333, 0.6667, 0.0664], ["N", 0.3333, 0.1667, 0.0664], ["N", 0.5, 0.5, 0.0664], ["N", 0.6667, 0.8333, 0.0664], ["N", 0.5, 0.0, 0.0664], ["N", 0.6667, 0.3333, 0.0664], ["N", 0.8333, 0.6667, 0.0664], ["N", 0.8333, 0.1667, 0.0664], ["Ga", 0.0, 0.5, 0.1066], ["Ga", 0.1667, 0.8333, 0.1066], ["Ga", 0.0, 0.0, 0.1066], ["Ga", 0.1667, 0.3333, 0.1066], ["Ga", 0.3333, 0.6667, 0.1066], ["Ga", 0.3333, 0.1667, 0.1066], ["Ga", 0.5, 0.5, 0.1066], ["Ga", 0.6667, 0.8333, 0.1066], ["Ga", 0.5, 0.0, 0.1066], ["Ga", 0.6667, 0.3333, 0.1066], ["Ga", 0.8333, 0.6667, 0.1066], ["Ga", 0.8333, 0.1667, 0.1066], ["N", 0.1667, 0.6667, 0.1197], ["N", 0.3333, 1.0, 0.1197], ["N", 0.1667, 0.1667, 0.1197], ["N", 0.3333, 0.5, 0.1197], ["N", 0.5, 0.8333, 0.1197], ["N", 0.5, 0.3333, 0.1197], ["N", 0.6667, 0.6667, 0.1197], ["N", 0.8333, 1.0, 0.1197], ["N", 0.6667, 0.1667, 0.1197], ["N", 0.8333, 0.5, 0.1197], ["N", 0.0, 0.8333, 0.1197], ["N", 1.0, 0.3333, 0.1197], ["Ga", 0.1667, 0.6667, 0.1598], ["Ga", 0.3333, 1.0, 0.1598], ["Ga", 0.1667, 0.1667, 0.1598], ["Ga", 0.3333, 0.5, 0.1598], ["Ga", 0.5, 0.8333, 0.1598], ["Ga", 0.5, 0.3333, 0.1598], ["Ga", 0.6667, 0.6667, 0.1598], ["Ga", 0.8333, 1.0, 0.1598], ["Ga", 0.6667, 0.1667, 0.1598], ["Ga", 0.8333, 0.5, 0.1598], ["Ga", 0.0, 0.8333, 0.1598], ["Ga", 1.0, 0.3333, 0.1598], ["N", 0.0, 0.5, 0.173], ["N", 0.1667, 0.8333, 0.173], ["N", 0.0, 0.0, 0.173], ["N", 0.1667, 0.3333, 0.173], ["N", 0.3333, 0.6667, 0.173], ["N", 0.3333, 0.1667, 0.173], ["N", 0.5, 0.5, 0.173], ["N", 0.6667, 0.8333, 0.173], ["N", 0.5, 0.0, 0.173], ["N", 0.6667, 0.3333, 0.173], ["N", 0.8333, 0.6667, 0.173], ["N", 0.8333, 0.1667, 0.173], ["Ga", 0.0, 0.5, 0.2131], ["Ga", 0.1667, 0.8333, 0.2131], ["Ga", 0.0, 0.0, 0.2131], ["Ga", 0.1667, 0.3333, 0.2131], ["Ga", 0.3333, 0.6667, 0.2131], ["Ga", 0.3333, 0.1667, 0.2131], ["Ga", 0.5, 0.5, 0.2131], ["Ga", 0.6667, 0.8333, 0.2131], ["Ga", 0.5, 0.0, 0.2131], ["Ga", 0.6667, 0.3333, 0.2131], ["Ga", 0.8333, 0.6667, 0.2131], ["Ga", 0.8333, 0.1667, 0.2131], ["N", 0.1667, 0.6667, 0.2263], ["N", 0.3333, 1.0, 0.2263], ["N", 0.1667, 0.1667, 0.2263], ["N", 0.3333, 0.5, 0.2263], ["N", 0.5, 0.8333, 0.2263], ["N", 0.5, 0.3333, 0.2263], ["N", 0.6667, 0.6667, 0.2263], ["N", 0.8333, 1.0, 0.2263], ["N", 0.6667, 0.1667, 0.2263], ["N", 0.8333, 0.5, 0.2263], ["N", 0.0, 0.8333, 0.2263], ["N", 1.0, 0.3333, 0.2263], ["H", 0.3333, 1.0, 0.2472], ["H", 0.1667, 0.1667, 0.2472], ["H", 0.3333, 0.5, 0.2472], ["H", 0.5, 0.8333, 0.2472], ["H", 0.6667, 0.6667, 0.2472], ["H", 0.6667, 0.1667, 0.2472], ["H", 0.8333, 0.5, 0.2472], ["H", 0.0, 0.8333, 0.2472], ["H", 1.0, 0.3333, 0.2472], ["Ca", 0.8327, 0.998, 0.6408], ["Y", 0.6031, 0.7236, 0.7694], ["Y", 0.9156, 0.6273, 0.7515], ["O", 0.3229, 0.2784, 0.6729], ["Ca", 0.7325, 0.708, 0.9376], ["O", 0.9936, 0.9932, 0.6131], ["Y", 0.3824, 0.5606, 0.8246], ["Ca", 0.8077, 0.242, 0.8764], ["Ca", 0.7819, 0.4398, 0.6915], ["Y", 0.5626, 0.0049, 0.8041], ["O", 0.5884, 0.2773, 0.9655], ["O", 0.3294, 0.8727, 0.785], ["O", 0.1764, 0.3178, 0.6135], ["O", 0.0097, 0.9041, 0.8054], ["O", 0.5506, 0.1868, 0.789], ["O", 0.9215, 0.499, 0.9075], ["Y", 0.9224, 0.6022, 0.6347], ["O", 0.8271, 0.7823, 0.8588], ["O", 0.3885, 0.6273, 0.8685], ["O", 0.8359, 0.2177, 0.9628], ["O", 0.8276, 0.6063, 0.9612], ["O", 0.006, 0.5048, 0.6097], ["O", 0.3583, 0.1828, 0.6159], ["O", 0.4849, 0.9941, 0.6146], ["Y", 0.2035, 0.632, 0.7734], ["O", 0.6984, 0.9504, 0.7824], ["Ca", 0.419, 0.1512, 0.697], ["O", 0.2375, 0.1557, 0.7762], ["Y", 0.841, 0.5956, 0.8778], ["O", 0.2073, 0.0323, 0.7248], ["O", 0.5245, 0.9739, 0.9622], ["O", 0.7142, 0.6026, 0.7735], ["O", 0.1633, 0.2879, 0.9634], ["Y", 0.3082, 0.8367, 0.6357], ["Y", 0.4906, 0.855, 0.701], ["O", 0.9184, 0.7973, 0.7294], ["Ca", 0.0585, 0.9317, 0.8737], ["O", 0.3757, 0.5818, 0.7778], ["Y", 0.3572, 0.0486, 0.758], ["O", 0.287, 0.6505, 0.9627], ["Y", 0.3471, 0.3453, 0.9361], ["Ca", 0.8122, 0.6703, 0.8159], ["O", 0.6522, 0.8819, 0.6723], ["Ca", 0.6064, 0.3741, 0.76], ["O", 0.3621, 0.6558, 0.6776], ["O", 0.6175, 0.8118, 0.9146], ["O", 0.6443, 0.1904, 0.9148], ["Ca", 0.6532, 0.1853, 0.6329], ["O", 0.4996, 0.5331, 0.9593], ["O", 0.9991, 0.1527, 0.7394], ["Ca", 0.7342, 0.0369, 0.9336], ["Ca", 0.8696, 0.241, 0.7528], ["Ca", 0.0224, 0.9838, 0.7585], ["O", 0.6986, 0.0828, 0.8389], ["Ca", 0.1218, 0.2696, 0.8797], ["O", 0.3076, 0.8941, 0.6785], ["Y", 0.1148, 0.1777, 0.7005], ["O", 0.4904, 0.0301, 0.7274], ["O", 0.8988, 0.6711, 0.676], ["O", 0.3136, 0.1565, 0.9609], ["O", 0.7571, 0.4561, 0.8412], ["O", 0.5869, 0.5669, 0.6696], ["Ca", 0.2131, 0.338, 0.76], ["O", 0.7009, 0.4002, 0.6152], ["Y", 0.5146, 0.686, 0.6407], ["Y", 0.0966, 0.8472, 0.6978], ["O", 0.3038, 0.0391, 0.835], ["O", 0.0277, 0.3974, 0.8592], ["Y", 0.6163, 0.7139, 0.8747], ["O", 0.995, 0.4955, 0.9622], ["Y", 0.0699, 0.6906, 0.936], ["O", 0.6502, 0.5675, 0.8985], ["O", 0.9291, 0.1933, 0.9084], ["O", 0.0519, 0.9849, 0.6743], ["Y", 0.4579, 0.0915, 0.9402], ["O", 0.2137, 0.1522, 0.9081], ["O", 0.5601, 0.7159, 0.7249], ["O", 0.3394, 0.6791, 0.6153], ["O", 0.2188, 0.6368, 0.8227], ["O", 0.1664, 0.8737, 0.9624], ["O", 0.6051, 0.7128, 0.8219], ["Y", 0.1622, 0.8233, 0.8182], ["Y", 0.7764, 0.3831, 0.9425], ["Y", 0.0925, 0.0074, 0.9414], ["O", 0.6027, 0.2738, 0.6689], ["Y", 0.0456, 0.3523, 0.939], ["O", 0.4628, 0.3456, 0.7278], ["Ca", 0.1483, 0.5486, 0.6973], ["O", 0.1237, 0.6742, 0.733], ["O", 0.6726, 0.8347, 0.6137], ["Y", 0.0281, 0.3559, 0.6348], ["Y", 0.3878, 0.6768, 0.9254], ["O", 0.2452, 0.7369, 0.9087], ["O", 0.0337, 0.0978, 0.8494], ["O", 0.2454, 0.4476, 0.915], ["O", 0.1174, 0.7954, 0.6153], ["Ca", 0.9642, 0.446, 0.8185], ["Ca", 0.5271, 0.2788, 0.8319], ["O", 0.972, 0.475, 0.6651], ["Y", 0.4295, 0.4914, 0.7028], ["O", 0.803, 0.4094, 0.7374], ["Ca", 0.8281, 0.9646, 0.8275], ["O", 0.5052, 0.5219, 0.6134], ["Y", 0.5086, 0.3735, 0.6419], ["O", 0.8391, 0.1808, 0.6155], ["O", 0.0054, 0.6408, 0.7919], ["O", 0.0168, 0.2038, 0.6642], ["O", 0.2135, 0.4064, 0.7163], ["O", 0.3662, 0.355, 0.8295], ["O", 0.0507, 0.3994, 0.7786], ["Ca", 0.7625, 0.7658, 0.6936], ["O", 0.984, 0.8165, 0.9149], ["Y", 0.1642, 0.1365, 0.638], ["Y", 0.1956, 0.1393, 0.8195], ["Y", 0.1761, 0.6128, 0.8698], ["O", 0.8995, 0.9431, 0.9641], ["O", 0.0588, 0.7243, 0.8573]]}, "structure_after_r2scan": {"lattice_angstrom": [[9.567, 5.524, 0.0], [-9.567, 5.524, 0.0], [0.0, 0.0, 48.743]], "sites_fractional": [["Ga", 0.0084, 0.5023, 0.5728], ["Ga", 0.1625, 0.8284, 0.5778], ["Ga", 0.0034, 0.0034, 0.5762], ["Ga", 0.1755, 0.332, 0.5757], ["Ga", 0.3379, 0.6675, 0.577], ["Ga", 0.3421, 0.1701, 0.5777], ["Ga", 0.501, 0.5034, 0.5762], ["Ga", 0.6722, 0.8386, 0.5767], ["Ga", 0.4992, 0.997, 0.5771], ["Ga", 0.675, 0.3484, 0.5769], ["Ga", 0.8338, 0.6697, 0.5668], ["Ga", 0.8392, 0.1703, 0.5772], ["N", 0.1739, 0.6716, 0.5621], ["N", 0.3314, 0.9974, 0.5642], ["N", 0.174, 0.1656, 0.5625], ["N", 0.336, 0.5021, 0.5623], ["N", 0.5045, 0.8353, 0.5628], ["N", 0.5053, 0.3382, 0.5629], ["N", 0.6672, 0.6698, 0.5617], ["N", 0.8374, 0.0046, 0.5627], ["N", 0.6692, 0.1727, 0.5652], ["N", 0.84, 0.5049, 0.5609], ["N", 0.0032, 0.836, 0.5622], ["N", 0.0058, 0.3321, 0.5623], ["Ga", 0.1691, 0.6685, 0.5225], ["Ga", 0.3331, 0.9999, 0.5236], ["Ga", 0.1683, 0.167, 0.5229], ["Ga", 0.3331, 0.5004, 0.5227], ["Ga", 0.5002, 0.8336, 0.523], ["Ga", 0.5001, 0.3336, 0.523], ["Ga", 0.6639, 0.6671, 0.5215], ["Ga", 0.8337, 0.0009, 0.5229], ["Ga", 0.6669, 0.1671, 0.5238], ["Ga", 0.8335, 0.4983, 0.521], ["Ga", 0.0034, 0.8365, 0.5217], ["Ga", 0.0008, 0.3318, 0.5225], ["N", 0.0, 0.5, 0.5092], ["N", 0.1667, 0.8333, 0.5092], ["N", 0.0, 0.0, 0.5092], ["N", 0.1667, 0.3333, 0.5092], ["N", 0.3333, 0.6667, 0.5092], ["N", 0.3333, 0.1667, 0.5092], ["N", 0.5, 0.5, 0.5092], ["N", 0.6667, 0.8333, 0.5092], ["N", 0.5, 0.0, 0.5092], ["N", 0.6667, 0.3333, 0.5092], ["N", 0.8333, 0.6667, 0.5092], ["N", 0.8333, 0.1667, 0.5092], ["Ga", 0.0, 0.5, 0.4691], ["Ga", 0.1667, 0.8333, 0.4691], ["Ga", 0.0, 0.0, 0.4691], ["Ga", 0.1667, 0.3333, 0.4691], ["Ga", 0.3333, 0.6667, 0.4691], ["Ga", 0.3333, 0.1667, 0.4691], ["Ga", 0.5, 0.5, 0.4691], ["Ga", 0.6667, 0.8333, 0.4691], ["Ga", 0.5, 0.0, 0.4691], ["Ga", 0.6667, 0.3333, 0.4691], ["Ga", 0.8333, 0.6667, 0.4691], ["Ga", 0.8333, 0.1667, 0.4691], ["N", 0.1667, 0.6667, 0.4559], ["N", 0.3333, 1.0, 0.4559], ["N", 0.1667, 0.1667, 0.4559], ["N", 0.3333, 0.5, 0.4559], ["N", 0.5, 0.8333, 0.4559], ["N", 0.5, 0.3333, 0.4559], ["N", 0.6667, 0.6667, 0.4559], ["N", 0.8333, 1.0, 0.4559], ["N", 0.6667, 0.1667, 0.4559], ["N", 0.8333, 0.5, 0.4559], ["N", 0.0, 0.8333, 0.4559], ["N", 1.0, 0.3333, 0.4559], ["Ga", 0.1667, 0.6667, 0.4158], ["Ga", 0.3333, 1.0, 0.4158], ["Ga", 0.1667, 0.1667, 0.4158], ["Ga", 0.3333, 0.5, 0.4158], ["Ga", 0.5, 0.8333, 0.4158], ["Ga", 0.5, 0.3333, 0.4158], ["Ga", 0.6667, 0.6667, 0.4158], ["Ga", 0.8333, 1.0, 0.4158], ["Ga", 0.6667, 0.1667, 0.4158], ["Ga", 0.8333, 0.5, 0.4158], ["Ga", 0.0, 0.8333, 0.4158], ["Ga", 1.0, 0.3333, 0.4158], ["N", 0.0, 0.5, 0.4026], ["N", 0.1667, 0.8333, 0.4026], ["N", 0.0, 0.0, 0.4026], ["N", 0.1667, 0.3333, 0.4026], ["N", 0.3333, 0.6667, 0.4026], ["N", 0.3333, 0.1667, 0.4026], ["N", 0.5, 0.5, 0.4026], ["N", 0.6667, 0.8333, 0.4026], ["N", 0.5, 0.0, 0.4026], ["N", 0.6667, 0.3333, 0.4026], ["N", 0.8333, 0.6667, 0.4026], ["N", 0.8333, 0.1667, 0.4026], ["Ga", 0.0, 0.5, 0.3625], ["Ga", 0.1667, 0.8333, 0.3625], ["Ga", 0.0, 0.0, 0.3625], ["Ga", 0.1667, 0.3333, 0.3625], ["Ga", 0.3333, 0.6667, 0.3625], ["Ga", 0.3333, 0.1667, 0.3625], ["Ga", 0.5, 0.5, 0.3625], ["Ga", 0.6667, 0.8333, 0.3625], ["Ga", 0.5, 0.0, 0.3625], ["Ga", 0.6667, 0.3333, 0.3625], ["Ga", 0.8333, 0.6667, 0.3625], ["Ga", 0.8333, 0.1667, 0.3625], ["N", 0.1667, 0.6667, 0.3494], ["N", 0.3333, 1.0, 0.3494], ["N", 0.1667, 0.1667, 0.3494], ["N", 0.3333, 0.5, 0.3494], ["N", 0.5, 0.8333, 0.3494], ["N", 0.5, 0.3333, 0.3494], ["N", 0.6667, 0.6667, 0.3494], ["N", 0.8333, 1.0, 0.3494], ["N", 0.6667, 0.1667, 0.3494], ["N", 0.8333, 0.5, 0.3494], ["N", 0.0, 0.8333, 0.3494], ["N", 1.0, 0.3333, 0.3494], ["H", 0.3333, 1.0, 0.3284], ["H", 0.1667, 0.1667, 0.3284], ["H", 0.3333, 0.5, 0.3284], ["H", 0.5, 0.8333, 0.3284], ["H", 0.6667, 0.6667, 0.3284], ["H", 0.6667, 0.1667, 0.3284], ["H", 0.8333, 0.5, 0.3284], ["H", 0.0, 0.8333, 0.3284], ["H", 1.0, 0.3333, 0.3284], ["Ga", 0.9948, 0.4979, 0.9997], ["Ga", 0.1681, 0.8388, 0.0007], ["Ga", 0.984, 0.9899, 0.9995], ["Ga", 0.1637, 0.3253, 0.0002], ["Ga", 0.3197, 0.6597, 0.9988], ["Ga", 0.3322, 0.1653, 0.9997], ["Ga", 0.4966, 0.5064, 0.9969], ["Ga", 0.6638, 0.8322, 0.0071], ["Ga", 0.5047, 0.9953, 0.9984], ["Ga", 0.6571, 0.3279, 0.0007], ["Ga", 0.8331, 0.6584, 0.9992], ["Ga", 0.8333, 0.1729, 0.9987], ["N", 0.1597, 0.6673, 0.0134], ["N", 0.3406, 0.0025, 0.0128], ["N", 0.159, 0.1549, 0.0126], ["N", 0.3288, 0.4979, 0.0124], ["N", 0.4924, 0.8251, 0.0129], ["N", 0.4937, 0.3381, 0.0125], ["N", 0.6667, 0.6653, 0.0124], ["N", 0.8276, 0.0028, 0.0138], ["N", 0.6643, 0.164, 0.0131], ["N", 0.8267, 0.4917, 0.0138], ["N", 0.995, 0.8293, 0.0131], ["N", 0.002, 0.3346, 0.0132], ["Ga", 0.1652, 0.6665, 0.053], ["Ga", 0.3349, 0.0009, 0.0528], ["Ga", 0.1659, 0.1651, 0.0528], ["Ga", 0.3329, 0.4998, 0.0525], ["Ga", 0.4967, 0.8325, 0.0537], ["Ga", 0.499, 0.3343, 0.0526], ["Ga", 0.6666, 0.6639, 0.0534], ["Ga", 0.8348, 0.0028, 0.054], ["Ga", 0.6666, 0.1664, 0.0529], ["Ga", 0.8329, 0.4986, 0.0532], ["Ga", 0.9994, 0.8327, 0.0529], ["Ga", 0.0006, 0.3341, 0.0529], ["N", 0.0, 0.5, 0.0664], ["N", 0.1667, 0.8333, 0.0664], ["N", 0.0, 0.0, 0.0664], ["N", 0.1667, 0.3333, 0.0664], ["N", 0.3333, 0.6667, 0.0664], ["N", 0.3333, 0.1667, 0.0664], ["N", 0.5, 0.5, 0.0664], ["N", 0.6667, 0.8333, 0.0664], ["N", 0.5, 0.0, 0.0664], ["N", 0.6667, 0.3333, 0.0664], ["N", 0.8333, 0.6667, 0.0664], ["N", 0.8333, 0.1667, 0.0664], ["Ga", 0.0, 0.5, 0.1066], ["Ga", 0.1667, 0.8333, 0.1066], ["Ga", 0.0, 0.0, 0.1066], ["Ga", 0.1667, 0.3333, 0.1066], ["Ga", 0.3333, 0.6667, 0.1066], ["Ga", 0.3333, 0.1667, 0.1066], ["Ga", 0.5, 0.5, 0.1066], ["Ga", 0.6667, 0.8333, 0.1066], ["Ga", 0.5, 0.0, 0.1066], ["Ga", 0.6667, 0.3333, 0.1066], ["Ga", 0.8333, 0.6667, 0.1066], ["Ga", 0.8333, 0.1667, 0.1066], ["N", 0.1667, 0.6667, 0.1197], ["N", 0.3333, 1.0, 0.1197], ["N", 0.1667, 0.1667, 0.1197], ["N", 0.3333, 0.5, 0.1197], ["N", 0.5, 0.8333, 0.1197], ["N", 0.5, 0.3333, 0.1197], ["N", 0.6667, 0.6667, 0.1197], ["N", 0.8333, 1.0, 0.1197], ["N", 0.6667, 0.1667, 0.1197], ["N", 0.8333, 0.5, 0.1197], ["N", 0.0, 0.8333, 0.1197], ["N", 1.0, 0.3333, 0.1197], ["Ga", 0.1667, 0.6667, 0.1598], ["Ga", 0.3333, 1.0, 0.1598], ["Ga", 0.1667, 0.1667, 0.1598], ["Ga", 0.3333, 0.5, 0.1598], ["Ga", 0.5, 0.8333, 0.1598], ["Ga", 0.5, 0.3333, 0.1598], ["Ga", 0.6667, 0.6667, 0.1598], ["Ga", 0.8333, 1.0, 0.1598], ["Ga", 0.6667, 0.1667, 0.1598], ["Ga", 0.8333, 0.5, 0.1598], ["Ga", 0.0, 0.8333, 0.1598], ["Ga", 1.0, 0.3333, 0.1598], ["N", 0.0, 0.5, 0.173], ["N", 0.1667, 0.8333, 0.173], ["N", 0.0, 0.0, 0.173], ["N", 0.1667, 0.3333, 0.173], ["N", 0.3333, 0.6667, 0.173], ["N", 0.3333, 0.1667, 0.173], ["N", 0.5, 0.5, 0.173], ["N", 0.6667, 0.8333, 0.173], ["N", 0.5, 0.0, 0.173], ["N", 0.6667, 0.3333, 0.173], ["N", 0.8333, 0.6667, 0.173], ["N", 0.8333, 0.1667, 0.173], ["Ga", 0.0, 0.5, 0.2131], ["Ga", 0.1667, 0.8333, 0.2131], ["Ga", 0.0, 0.0, 0.2131], ["Ga", 0.1667, 0.3333, 0.2131], ["Ga", 0.3333, 0.6667, 0.2131], ["Ga", 0.3333, 0.1667, 0.2131], ["Ga", 0.5, 0.5, 0.2131], ["Ga", 0.6667, 0.8333, 0.2131], ["Ga", 0.5, 0.0, 0.2131], ["Ga", 0.6667, 0.3333, 0.2131], ["Ga", 0.8333, 0.6667, 0.2131], ["Ga", 0.8333, 0.1667, 0.2131], ["N", 0.1667, 0.6667, 0.2263], ["N", 0.3333, 1.0, 0.2263], ["N", 0.1667, 0.1667, 0.2263], ["N", 0.3333, 0.5, 0.2263], ["N", 0.5, 0.8333, 0.2263], ["N", 0.5, 0.3333, 0.2263], ["N", 0.6667, 0.6667, 0.2263], ["N", 0.8333, 1.0, 0.2263], ["N", 0.6667, 0.1667, 0.2263], ["N", 0.8333, 0.5, 0.2263], ["N", 0.0, 0.8333, 0.2263], ["N", 1.0, 0.3333, 0.2263], ["H", 0.3333, 1.0, 0.2472], ["H", 0.1667, 0.1667, 0.2472], ["H", 0.3333, 0.5, 0.2472], ["H", 0.5, 0.8333, 0.2472], ["H", 0.6667, 0.6667, 0.2472], ["H", 0.6667, 0.1667, 0.2472], ["H", 0.8333, 0.5, 0.2472], ["H", 0.0, 0.8333, 0.2472], ["H", 1.0, 0.3333, 0.2472], ["Ca", 0.8484, 0.0018, 0.6412], ["Y", 0.6426, 0.7311, 0.7677], ["Y", 0.9519, 0.638, 0.7517], ["O", 0.3414, 0.278, 0.6736], ["Ca", 0.7994, 0.7577, 0.9351], ["O", 0.0081, 0.9967, 0.6131], ["Y", 0.4267, 0.5694, 0.8232], ["Ca", 0.8312, 0.2649, 0.8738], ["Ca", 0.8068, 0.4359, 0.6922], ["Y", 0.5945, 0.0116, 0.8021], ["O", 0.6209, 0.3001, 0.9636], ["O", 0.3622, 0.8881, 0.7839], ["O", 0.184, 0.3155, 0.613], ["O", 0.0449, 0.9128, 0.8058], ["O", 0.5813, 0.1926, 0.7878], ["O", 0.9667, 0.5111, 0.908], ["Y", 0.936, 0.6046, 0.6355], ["O", 0.8646, 0.789, 0.8604], ["O", 0.4296, 0.6183, 0.8676], ["O", 0.8564, 0.1962, 0.9621], ["O", 0.82, 0.6197, 0.9627], ["O", 0.0041, 0.498, 0.6095], ["O", 0.3689, 0.1887, 0.6154], ["O", 0.4885, 0.9875, 0.6149], ["Y", 0.2439, 0.6474, 0.7735], ["O", 0.7303, 0.953, 0.7816], ["Ca", 0.4388, 0.1474, 0.6946], ["O", 0.2655, 0.1641, 0.7756], ["Y", 0.904, 0.6176, 0.8771], ["O", 0.2272, 0.0417, 0.7241], ["O", 0.5362, 0.9839, 0.9608], ["O", 0.7495, 0.6081, 0.7738], ["O", 0.1663, 0.2984, 0.9628], ["Y", 0.317, 0.8281, 0.6376], ["Y", 0.518, 0.8585, 0.7016], ["O", 0.9396, 0.804, 0.7307], ["Ca", 0.1064, 0.9511, 0.8733], ["O", 0.4166, 0.5952, 0.7769], ["Y", 0.3869, 0.0641, 0.7562], ["O", 0.2867, 0.6607, 0.9622], ["Y", 0.3419, 0.3464, 0.9372], ["Ca", 0.847, 0.6794, 0.8159], ["O", 0.6743, 0.8862, 0.6726], ["Ca", 0.644, 0.3825, 0.761], ["O", 0.3725, 0.697, 0.6731], ["O", 0.6451, 0.8089, 0.9135], ["O", 0.6652, 0.2193, 0.9118], ["Ca", 0.6591, 0.184, 0.6314], ["O", 0.4897, 0.5396, 0.9592], ["O", 0.0298, 0.1672, 0.7401], ["Ca", 0.7433, 0.0463, 0.9298], ["Ca", 0.9055, 0.2573, 0.7545], ["Ca", 0.0496, 0.9942, 0.7589], ["O", 0.7297, 0.1003, 0.8366], ["Ca", 0.134, 0.2728, 0.8802], ["O", 0.3122, 0.9231, 0.6759], ["Y", 0.1331, 0.1826, 0.7006], ["O", 0.511, 0.0305, 0.7254], ["O", 0.9111, 0.6677, 0.6772], ["O", 0.3328, 0.1653, 0.9612], ["O", 0.8018, 0.466, 0.8423], ["O", 0.5959, 0.5707, 0.6686], ["Ca", 0.2445, 0.3487, 0.76], ["O", 0.7054, 0.3992, 0.6142], ["Y", 0.5264, 0.6906, 0.6402], ["Y", 0.1118, 0.8565, 0.6972], ["O", 0.3342, 0.0523, 0.836], ["O", 0.0646, 0.4135, 0.8589], ["Y", 0.65, 0.6978, 0.8762], ["O", 0.985, 0.4973, 0.9618], ["Y", 0.1247, 0.698, 0.9367], ["O", 0.7153, 0.5698, 0.9031], ["O", 0.9358, 0.1967, 0.9055], ["O", 0.0455, 0.9826, 0.6754], ["Y", 0.4905, 0.1194, 0.939], ["O", 0.2317, 0.1578, 0.9078], ["O", 0.5839, 0.7141, 0.7236], ["O", 0.3461, 0.6724, 0.6145], ["O", 0.2667, 0.6529, 0.8223], ["O", 0.181, 0.8731, 0.9636], ["O", 0.6489, 0.7197, 0.8225], ["Y", 0.2019, 0.8383, 0.8178], ["Y", 0.7772, 0.4431, 0.9355], ["Y", 0.122, 0.0088, 0.9414], ["O", 0.6259, 0.2834, 0.6678], ["Y", 0.0338, 0.3527, 0.9376], ["O", 0.4981, 0.3388, 0.7281], ["Ca", 0.1754, 0.5559, 0.6971], ["O", 0.1577, 0.6826, 0.733], ["O", 0.686, 0.8387, 0.6136], ["Y", 0.0407, 0.3588, 0.6345], ["Y", 0.4192, 0.6763, 0.9289], ["O", 0.2949, 0.749, 0.9082], ["O", 0.0671, 0.1083, 0.8488], ["O", 0.2547, 0.4573, 0.9144], ["O", 0.1262, 0.7907, 0.6158], ["Ca", 0.0082, 0.4646, 0.8187], ["Ca", 0.5629, 0.2801, 0.8317], ["O", 0.9992, 0.4858, 0.6653], ["Y", 0.4608, 0.4795, 0.704], ["O", 0.8393, 0.4183, 0.7382], ["Ca", 0.8561, 0.9692, 0.8291], ["O", 0.5137, 0.5243, 0.6131], ["Y", 0.5236, 0.3779, 0.6411], ["O", 0.8484, 0.1813, 0.6157], ["O", 0.0452, 0.6534, 0.7919], ["O", 0.0384, 0.2132, 0.6642], ["O", 0.2496, 0.4175, 0.7156], ["O", 0.413, 0.3649, 0.8265], ["O", 0.0911, 0.4136, 0.779], ["Ca", 0.7861, 0.7724, 0.693], ["O", 0.0272, 0.8232, 0.914], ["Y", 0.1768, 0.1389, 0.6384], ["Y", 0.2301, 0.1526, 0.819], ["Y", 0.2278, 0.6225, 0.8699], ["O", 0.9303, 0.9518, 0.9627], ["O", 0.1107, 0.7405, 0.8574]]}, "definitions": "The barrier for holes is the channel's valence edge less the insulator's, and that for electrons is the insulator's conduction edge less the channel's. By our own rule, the glass's valence edge passes over one filled level for every 20 anions, which in oxides usually puts it 0.2 to 0.7 eV under the highest, and with nitrogen can put it further. Its conduction edge passes over up to as many empty levels that are spread over fewer than ten atoms.", "run_times": ["r²SCAN and HSE06 on the channel's crystal (4 atoms): 11 s on 16 vCPUs (Intel Xeon).", "melt, quench and vibrations of the glass with PET-MAD, 6 runs (99 atoms): 1,922 to 2,424 s each on 4 vCPUs (AMD EPYC).", "r²SCAN relaxation of the glass in the DFT code, 6 runs (99 atoms): 143 to 501 s each on 16 vCPUs (AMD EPYC).", "levels of the glass in the DFT code, once with HSE06 and twice with dielectric-dependent PBE0, 6 runs (99 atoms): 235 to 423 s each on 16 vCPUs (AMD EPYC, Intel Xeon).", "melt and quench of the insulator on the channel with PET-MAD, 10 runs (285 atoms): 767 to 13,696 s each on 16 vCPUs (AMD EPYC, Intel Xeon).", "r²SCAN relaxation of the stack in the DFT code, 10 runs (375 atoms): 377 to 1,070 s each on 16 vCPUs (AMD EPYC, Intel Xeon)."]}